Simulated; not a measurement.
{"formula": "RbBiGeS4", "space_group": "P2_1/c", "property": "relaxed structure and ground state", "method": {"name": "PBEsol", "program": "dft", "in_general": "The crystal is relaxed with density functional theory in a plane-wave PAW code, using PBEsol, a GGA functional, with spin. DFT starts from a learned potential's guess (PET-MAD or PET-OMat) where that lies near the starting structure, and from the starting structure too where the guess goes far. A few collinear magnetic orders are tried wherever a moment survives, and the relaxation keeps the starting symmetry unless such an order lowers it. All this is at 0 K, for perfectly ordered crystals, without zero-point energy, spin–orbit coupling, a Hubbard U or long-range dispersion forces.", "caveats": ["Spin–orbit coupling, which is left out, may narrow this gap. In our tests on 266 insulators with bismuth, pooled over methods from PBE and r²SCAN to hybrids and G₀W₀, it took 0.45 eV off the gap in the median, and up to 1.7."]}, "values": {"volume_Å3_per_atom": 26.84, "density_g_per_cm3": 4.38, "formation_energy_eV_per_atom": -0.666, "band_gap_eV": 1.73, "least_direct_gap_eV": 1.8, "magnetic_order": "none"}, "structure": {"cell": {"a": 6.56, "b": 6.737, "c": 17.858, "beta": 107.8}, "sites": [["Rb", "4e", 0.227, 0.2512, 0.4665], ["Bi", "4e", 0.2647, 0.2152, 0.222], ["Ge", "4e", 0.2875, 0.7325, 0.8385], ["S", "4e", 0.0804, 0.7555, 0.415], ["S", "4e", 0.0786, 0.6695, 0.7163], ["S", "4e", 0.474, 0.5101, 0.138], ["S", "4e", 0.5073, -0.0005, 0.1473]], "relaxed_in": "PBEsol", "starting_structure": "a measured one from the Crystallography Open Database", "before_relaxation": {"space_group": "P2_1/c", "cell": {"a": 6.586, "b": 6.856, "c": 17.981, "beta": 109.07}, "sites": [["Rb", "4e", 0.2097, 0.2431, 0.4646], ["Bi", "4e", 0.2653, 0.1829, 0.2193], ["Ge", "4e", 0.2988, 0.7263, 0.8437], ["S", "4e", 0.087, 0.7398, 0.4152], ["S", "4e", 0.0954, 0.6712, 0.719], ["S", "4e", 0.4796, 0.521, 0.1309], ["S", "4e", 0.4964, 0.0103, 0.1426]]}}, "measured": ["Measured at 153 K: a = 6.586 Å, b = 6.856 Å, c = 17.981 Å and β = 109.07° (Yao et al., Inorganic Chemistry, 2002; COD 4319064). The relaxed volume is 2.1% smaller. In the measured cell, the relaxed fractional coordinates put every atom within 0.23 Å of its measured place."], "notes_on_the_results": {"notes": ["Relaxed RbBiGeS₄: space group P2_1/c, 28 atoms in the primitive cell, 26.84 Å³ per atom, 4.38 g/cm³", "Neighbours: Rb has 8 S at 3.31 to 3.60 Å. Bi has 7 S at 2.78 to 3.06 Å. Ge has 4 S at 2.20 to 2.23 Å [GeS₄ tetrahedron, angles 102 to 116°]. S1 has 1 Ge at 2.20 Å, 1 Bi at 2.79 Å (Ge–S–Bi 87°) and 3 Rb (1 at 3.34, 1 at 3.52 and 1 at 3.57 Å). S2 has 1 Ge at 2.23 Å, 2 Bi at 2.85 and 2.90 Å and 1 Rb at 3.31 Å. S3 and S4 have 1 Ge at 2.21 to 2.22 Å, 2 Bi at 2.78 to 3.06 Å and 2 Rb at 3.47 to 3.60 Å. The shortest Bi–Ge distance is 3.44 Å and Rb–Ge 3.94 Å.", "Formation energy: −0.666 eV per atom, from bcc Rb (space group Im-3m), rhombohedral Bi (space group R-3m), Ge (space group Fd-3m) and orthorhombic S₈ (space group Fddd).", "Magnetism: no moments survive from a start with parallel spins.", "Band gap (PBEsol): 1.73 eV, indirect, from a point near k = (0.19, 0.18, −0.45) to the zone-boundary point k = (0.5, 0, 0). The least direct gap is 1.80 eV, at the zone-boundary point k = (0.5, 0, 0). Spin–orbit coupling, which is left out, may narrow this gap. In our tests on 266 insulators with bismuth, pooled over methods from PBE and r²SCAN to hybrids and G₀W₀, it took 0.45 eV off the gap in the median, and up to 1.7. Here k is in the reciprocal axes of the conventional cell."]}, "run_times": {"this_calculation": ["PBEsol single point (28 atoms, 12 k-points, spin-polarised): 28 s on 4 vCPUs (AMD EPYC).", "PBEsol single point (28 atoms, 60 k-points): 17 s on 16 vCPUs (Intel Xeon).", "PBEsol relaxation (28 atoms, 12 k-points, 8 steps): 25 s on 16 vCPUs (AMD EPYC).", "PBEsol single point with band energies, 3 runs (28 atoms, 12 k-points): from 9 s (bands at 33 k-points) to 21 s (bands at 58 k-points) on 16 vCPUs, summing to 41 s.", "Together these used 24 vCPU-minutes."]}}